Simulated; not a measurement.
{"formula": "La2H2I3Cl", "space_group": "P3m1", "property": "orbital make-up of the electronic states", "method": {"name": "r²SCAN+rVV10, with Löwdin's projections of the states", "program": "our DFT code", "known_error": "In our tests on 61 crystals, our DFT code and VASP agreed within 0.05 eV on a centre and 1 point on a share nine times in ten, but another choice of orbitals often changes a share by 10 to 60% of itself, and typically moves a centre by 0.1 eV, or by 0.3 for an early metal's d and 0.7 for a metal's p."}, "notes": ["Our DFT code projects the states on free atoms' orbitals, made orthogonal by Löwdin's method, and our own script averages over energy, so counts and shares are approximate.", "A shell's centre is the mean energy of the middle 80% of its filled states, over all its element's atoms, and its marks are the means around their 10% and 90% points. Its count includes its share of the bonds, so a formally empty shell has one too.", "Energies are from the valence-band top, and states are counted down to −12 eV, or −17 for La 5d, I 5p and Cl 3p. A shell may have gaps between its marks, so its centre is a mean and needn't be a level. Weight in a distant band can pull a mark far out, and the centre too.", "The shares of the highest filled and the lowest empty state are means over any states that are degenerate with them. Those within 0.3 eV can differ, since a flatter band nearby can outweigh that state.", "The rest of the states lies in shells that aren't named, such as most elements' outer s, or in no orbital, as between the atoms. Most metals' empty p shells aren't projected on, so their neighbours' counts and shares take in part of that weight.", "The d shell of La is wide enough to take in part of the neighbours' states, so its weight in the filled states can be too high.", "The f shell of La is empty in the free atom, so its count is mixed in from other states, and its weight in the filled states depends much on the projection.", "r²SCAN puts the empty f levels of La too low, so their share of the lowest empty states can be too high.", "These states are calculated without spin–orbit coupling, which would split I 5p.", "The remaining notes are on the crystal's structure and ground state.", "The gap of a halide in r²SCAN+rVV10 is typically 25 to 35% too narrow, by our tests.", "With spin–orbit coupling a gap in r²SCAN+rVV10 is usually too narrow, so it needn't be nearer the real one than the gap without."], "values": {"filled_shells": {"La 5d": {"electrons_per_atom": 1.9, "centre_eV": null, "lower_mark_eV": null, "upper_mark_eV": -0.5}, "La 4f": {"electrons_per_atom": 0.2, "centre_eV": -1.02, "lower_mark_eV": -2.8, "upper_mark_eV": -0.3}, "H 1s": {"electrons_per_atom": 1.2, "centre_eV": -1.55, "lower_mark_eV": -3.2, "upper_mark_eV": -0.5}, "I 5p": {"electrons_per_atom": 5.2, "centre_eV": -1.24, "lower_mark_eV": -2.5, "upper_mark_eV": -0.4}, "Cl 3p": {"electrons_per_atom": 5.4, "centre_eV": -2.85, "lower_mark_eV": -3.5, "upper_mark_eV": -1.7}}, "shares_within_0.3_eV_of_the_valence_band_top_percent": {"I 5p": 70, "H 1s": 13, "La 5d": 10, "La 4f": 4, "Cl 3p": 1, "the rest": 1}, "shares_within_0.3_eV_of_the_conduction_band_bottom_percent": {"La 4f": 66, "La 5d": 25, "I 5p": 4, "Cl 3p": 1, "the rest": 4}, "shares_of_the_highest_filled_state_percent": {"I 5p": 65, "H 1s": 20, "La 4f": 8, "La 5d": 6, "Cl 3p": 1, "the rest": 1}, "shares_of_the_lowest_empty_state_percent": {"La 5d": 44, "La 4f": 40, "I 5p": 4, "H 1s": 2, "the rest": 9}}, "structure": {"cell": {"a": 4.174, "c": 14.85}, "sites": [["La", "1a", 0, 0, 0], ["La", "1a", 0, 0, 0.4721], ["H", "1b", "1/3", "2/3", 0.4754], ["H", "1c", "2/3", "1/3", 1], ["I", "1b", "1/3", "2/3", 0.1479], ["I", "1b", "1/3", "2/3", 0.8521], ["I", "1c", "2/3", "1/3", 0.6212], ["Cl", "1c", "2/3", "1/3", 0.3584]], "relaxed_in": "r²SCAN+rVV10", "starting_structure": "a calculated one from the Open Quantum Materials Database"}, "ground_state": {"method": "r²SCAN+rVV10", "program": "our DFT code", "energy_above_hull_meV_per_atom": 3, "magnetic_order": "none"}, "notes_on_the_results": {"notes": ["Part of La 5d lies far down, among the s bands, which pull its lower mark down to −8.6 eV, and can pull its centre too, which comes out at −2.07 eV, so neither is given as a value."]}, "run_times": {"this_property": ["Our DFT code, r²SCAN+rVV10 single point with density of states (8 atoms, 147 k-points, 900-point k-mesh for the density of states): 15 s on 16 vCPUs (AMD EPYC)."]}}